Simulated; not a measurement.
{"formula": "Sc4CS2", "space_group": "Cmmm", "property": "optical response and colour of a metal", "method": {"name": "r²SCAN", "program": "dft", "known_error": "In our tests on 21 metals, its reflectance near 633 nm missed the measured one by 4 percentage points in the median, but by 19 to 28 in copper, TiN and AuAl₂, and in an earlier test by 38 in VN."}, "notes": ["The spectrum is that of independent particles, without local fields or spin–orbit coupling. The free electrons' damping isn't calculated, but taken as 0.1 eV. The transitions between bands are smeared by 0.1 eV, and their lifetimes, which would smooth peaks and dips, are left out.", "A reflectance is a flat surface's at normal incidence, and the colour is that of its mirror reflection in daylight. They and ε are means over polarisations. The film is free-standing and has that mean ε, and the sunlight is AM1.5G. The sphere is far smaller than the wavelength, and a value for a range is a mean over photon energy. The dip is the lowest clear local minimum from 390 to 750 nm, and its place is only rough.", "The lowest plasmon is taken as the first energy at which ε₁ rises through zero with an ε₂ under 2, or under 5 if that zero is sharp. The strongest peak of energy loss can lie far higher. Over 8 eV ε₁ often grazes zero, so the plasmon can be many eV wide, and another zero could have counted. Its energy hasn't been tested against measurement."], "values": {"unscreened_plasma_energy_of_free_electrons_eV": 3.36, "least_unscreened_plasma_energy_over_polarisations_eV": 2.61, "polarisation_of_plasmon_and_onset": "along c", "lowest_plasmon_eV": 18.29, "interband_onset_eV": null, "reflectance_percent": {"450 nm": 31, "550 nm": 27, "633 nm": 33, "650 nm": 33}, "permittivity_at_633_nm": {"ε1": 2.0, "ε2": 7.2}, "dip_in_reflectance": {"wavelength_nm": 540, "reflectance_percent": 27}, "interband_ε2": {"0.5 eV": 23, "0.75 eV": 25, "1 eV": 16, "1.25 eV": 11, "1.5 eV": 9.1, "2 eV": 7.0, "3 eV": 7.2, "5 eV": 6.5}, "colour_CIELAB": {"L*": 61, "a*": 4, "b*": -3, "C*": 5}, "sunlight_absorbed_by_an_opaque_piece_percent": 57, "daylight_through_a_10_nm_film_percent": 52, "width_of_hyperbolic_range_eV": 0.0, "absorption_of_a_small_sphere_in_water_um2_per_um3": {"400 to 700 nm": 20, "700 to 1350 nm": 12}, "mean_interband_ε2_from_800_to_2500_nm": 17}, "structure": {"cell": {"a": 7.232, "b": 10.105, "c": 3.526}, "sites": [["Sc", "4g", 0.2847, 0, 0], ["Sc", "4j", 0, 0.2755, 0.5], ["C", "2c", 0.5, 0, 0.5], ["S", "4e", 0.25, 0.25, 0]], "relaxed_in": "r²SCAN", "starting_structure": "a calculated one from the Alexandria database"}, "ground_state": {"method": "r²SCAN", "program": "dft", "energy_above_hull_meV_per_atom": 38, "magnetic_order": "none"}, "notes_on_the_results": {"notes": ["The free electrons' plasma energy is 3.36 eV (2.6 along a, 2.9 along b and 4.3 along c). The plasmon is given for light polarised along c, where the crystal conducts best. That polarisation's ε₁ first rises through zero at 1.84 eV, but with an ε₂ of 4.9 that is too damped to count as a plasmon. With such a loss a zero counts only if its width is under a fifth of its energy, and this one's width is 0.82 eV. The lowest zero that is sharp, or has little loss, is the plasmon at 18.29 eV.", "Up to 8 eV, the mean ε₂ of the transitions between bands has a local peak of 8.3 at 2.6 eV. For light polarised along c, the ε₂ of the transitions between bands is already over 1 at 0.3 eV, the lowest energy that is looked at, so no onset is given. A clear window, in which it stays under 1 just above the plasmon, is looked for only where the plasmon lies under 5 eV.", "At 633 nm, by axis, ε is 0.19 + 8.4i along a, 4.7 + 8.4i along b and 1.2 + 4.9i along c. Depending on the polarisation, it reflects 39% along a, 33% along b and 26% along c, a contrast of 12 points by the unrounded values.", "Between 0.5 and 5 eV, a small sphere of it in water absorbs with its most prominent peak at 1.74 eV, where its cross-section for each volume is 20 μm² per μm³ and ε is −1.3 + 5.2i for the polarisation that absorbs most. By 5 eV that cross-section has risen further, to 48. The sphere's plasmon needs ε₁ near −3.5 and a small ε₂.", "From 6.91 eV to 7.72 eV, ε₁ is negative for one polarisation and positive for another, and that is the widest of several such stretches. But to count as hyperbolic it has to be larger in size than ε₂ in both, and no such range is 0.05 eV wide. Within that stretch it comes nearest at 7.48 eV, where ε is 0.86 + 4.3i along a, −1.1 + 3.9i along b and 0.27 + 4.2i along c."]}, "run_times": {"this_property": ["r²SCAN single point with independent-particle optics (7 atoms, 432 k-points, 90 bands, k·p interpolation between the k-points): 50 s on 4 vCPUs (AMD EPYC)."]}}